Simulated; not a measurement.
{"formula": "CrCoNi2", "space_group": "I-4m2", "property": "orbital make-up of the electronic states", "method": {"name": "r²SCAN, with Löwdin's projections of the states", "program": "our DFT code", "known_error": "In our tests on 61 crystals, our DFT code and VASP agreed within 0.05 eV on a centre and 1 point on a share nine times in ten, but another choice of orbitals often changes a share by 10 to 60% of itself, and typically moves a centre by 0.1 eV, or by 0.3 for an early metal's d and 0.7 for a metal's p."}, "notes": ["Our DFT code projects the states on free atoms' orbitals, made orthogonal by Löwdin's method, and our own script averages over energy, so counts and shares are approximate.", "A shell's centre is the mean energy of the middle 80% of its filled states, over all its element's atoms, and its marks are the means around their 10% and 90% points. Its count includes its share of the bonds, so a formally empty shell has one too.", "Energies are from the Fermi level, and states are counted down to −12 eV, or −17 for Cr 3d. A shell may have gaps between its marks, so its centre is a mean and needn't be a level. Weight in a distant band can pull a mark far out, and the centre too.", "Densities of states are of both spins, and are converged to about 5%, except beside narrow peaks and in dips. Those at the Fermi level are averaged over about 0.1 eV, so beside a steep edge they take in its tail.", "The rest of the states lies in shells that aren't named, such as most elements' outer s, or in no orbital, as between the atoms. Most metals' empty p shells aren't projected on, so their neighbours' counts and shares take in part of that weight.", "The remaining notes are on the crystal's structure and ground state.", "r²SCAN puts the magnetic metals Cr, Fe and Co too low in energy beside many of their compounds, so one that has been made can seem unstable, most of all where that element is among its competing phases.", "r²SCAN can give a metal moments that are too large, or that the real one lacks, and can choose the wrong order."], "structure": {"cell": {"a": 3.505, "c": 7.169}, "sites": [["Cr", "2a", 0, 0, 0], ["Co", "2c", 0, 0.5, 0.25], ["Ni", "2b", 0, 0, 0.5], ["Ni", "2d", 0, 0.5, 0.75]], "relaxed_in": "r²SCAN", "starting_structure": "a calculated one from the Alexandria database"}, "values": {"filled_shells": {"Cr 3d": {"electrons_per_atom": 5.1, "centre_eV": -2.54, "lower_mark_eV": -4.7, "upper_mark_eV": -0.5}, "Co 3d": {"electrons_per_atom": 7.8, "centre_eV": -2.56, "lower_mark_eV": -4.4, "upper_mark_eV": -0.6}, "Ni 3d": {"electrons_per_atom": 8.8, "centre_eV": -2.24, "lower_mark_eV": -4.1, "upper_mark_eV": -0.7}}, "states_at_the_fermi_level_per_eV_per_atom": 0.97, "mean_states_per_eV_per_atom_in_ranges_from_the_fermi_level": {"−1.5 to 0 eV": 1.54, "−0.3 to 0 eV": 1.27, "0 to 0.3 eV": 0.87, "0 to 1.5 eV": 0.91}, "shares_at_the_fermi_level_percent": {"Ni 3d": 42, "Co 3d": 29, "Cr 3d": 21, "the rest": 8}, "states_at_the_fermi_level_per_eV_per_atom_of_its_element": {"Cr 3d": 0.83, "Co 3d": 1.13, "Ni 3d": 0.81}}, "ground_state": {"method": "r²SCAN", "program": "our DFT code", "energy_above_hull_meV_per_atom": 110, "magnetic_order": "ferrimagnetic"}, "notes_on_the_results": {"notes": ["Within 1.5 eV of the Fermi level the density of states, per eV and atom and averaged over about 0.1 eV, is highest (2.21) at the lower end of that range. Within 1.5 eV of the Fermi level it is lowest (0.60) at +1.35 eV."]}, "run_times": {"this_property": ["Our DFT code, r²SCAN single point with density of states (4 atoms, 11×11×11 k-mesh, 21×21×21 k-mesh for the density of states, spin-polarised): 50 s on 16 vCPUs (AMD EPYC)."]}}